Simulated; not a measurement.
{"material": "amorphous ZrO₂", "defect": "Al in place of Zr", "method": "These results are calculated by density functional theory, in the hybrid HSE06 unless a key names another functional. The film is modelled by 6 periodic cells, with no surface, which were chosen from 12 for a low energy and a wide gap. First the learned potential PET-MAD-S 1.6 quenched them from the melt at about 70 K/ps, with springs to keep hot anions from pairing. r²SCAN then aged each by keeping whichever of over 100 local disturbances lowered it, and r²SCAN+rVV10 relaxed it to zero stress. Plain r²SCAN then relaxed its atoms once more. Each site is a random Zr atom of a cell. The film only relaxes about the defect, and isn't melted or annealed with it, so an impurity that was there during growth may be bonded otherwise. Our plane-wave PAW DFT code relaxed each charge at fixed volume and spin, first in r²SCAN (500 eV) from distorted starts and from the neighbouring charges' structures, and then in HSE06 (450 eV) from the best of those, at Γ. Spin–orbit coupling and zero-point motion are left out. Charged cells have Kumagai and Oba's correction, and vertical levels that of Gake et al., both in our own code, with the film's dielectric constants from perturbation theory in r²SCAN, at Γ in one to three of its cells.", "known_error": "In our tests, mostly on vacancies, H and main-group guests in oxides and nitrides, a site's thermodynamic level in HSE06 moved by 0.05 eV in VASP at the same structures (root mean square), by 0.2 in a cell four times as large, and by 0.2 with 60% more starts, which moved a mean of six sites by 0.1. Most hardly moved, and a few by 1 eV or more. Those starts moved HSE06's vertical levels by 0.4 eV, and formation energies in both HSE06 and r²SCAN by 0.2, apart from two sites in Si₃N₄. Where we compared them, HSE06's gaps of such cells lay from about 1.5 eV under measured ones (SiO₂ and AlN) to about 1 over (Nb₂O₅), so whether a level near an edge is in a real film's gap isn't settled.", "check_against_measurements": "In HSE06, eleven vertical levels in amorphous oxides were 0.9 eV from measured absorption, photoemission and detrapping energies (root mean square), which misses our bar of 0.6, though an absorption also has the attraction that these leave out. The error in a change was 1.2 eV, against 2.1 for predicting none. HSE06's thermodynamic levels in two silicate glasses failed against redox potentials in melts: under 80% of pairs were in order, and changes were worse than predicting none. A melt compensates each charge and these cells don't, and the errors follow the defect's charge, by about 1 eV for each unit.", "definitions": "A level is the Fermi level at which two relaxed charges are equal in energy, whatever barrier lies between them. A vertical level keeps the atoms of its first charge, and has no attraction between electron and hole. Each method's edges are its own highest filled and lowest empty levels of the same cell with nothing added. They can be tail states, and they and the film's own traps can lie on the miscoordinated atoms that a fast quench leaves. U is the level at which a charge gains an electron less that at which it loses one. It is given only at sites where every carrier is on or beside the defect, and the spin on the Al changes in both steps with no bond between anions made or broken, so its mean needn't be the difference of the mean levels. A carrier counts as spread if under about half of it lies in a sphere of 15 atoms' volume. So small a cell can't hold a shallow, hydrogen-like state. A state with no unpaired electron is spin-restricted. Each method has its own state of each charge, which is the lowest that it found, except that one with a spread carrier has to be 0.7 eV lower to count, and one with a carrier trapped elsewhere 0.5 eV. Charges that weren't tried can be lower, as the film itself can trap further carriers. A bond is any contact within 0.45 Å of the covalent radii's sum that no third atom bridges at over 80°. Formation energies have the Fermi level at the method's own valence edge, and exchange atoms with fcc Al and ω-Zr. They leave out what the glass itself gained, where undoing the defect shows a gain. If the Al held all the change, its formal valence would be the charge plus 4. An atom's spin or share is that in its Voronoi cell.", "charges_tried": ["0", "−1"], "site": "6 of 6", "place_angstrom": [5.81, 6.78, 0.9], "bonds_of_the_Zr_that_was_there_in_r2scan": "O at 2.11, O at 2.12, O at 2.15, O at 2.17, O at 2.19, O at 2.24, O at 2.35 Å", "the_host_cells_atoms_by_number_of_bonds_in_r2scan": {"O": {"2": 3, "3": 46, "4": 23}, "Zr": {"5": 1, "6": 15, "7": 19, "8": 1}}, "structure_before_relaxing_made_from_the_r2scan_host": {"lattice_angstrom": [[10.994, 0.081, 0.074], [0.081, 10.905, 0.126], [0.074, 0.126, 11.398]], "positions_angstrom": {"O1": [4.86, 6.27, 2.72], "O2": [1.33, 9.78, 9.16], "O3": [1.56, 4.63, 2.19], "O4": [8.63, 9.08, 5.44], "O5": [1.15, 8.59, 0.86], "O6": [3.17, 3.55, 7.18], "O7": [1.29, 1.63, 1.76], "O8": [3.25, 0.79, 4.55], "O9": [8.78, 1.88, 11.35], "O10": [1.94, 6.89, 8.3], "O11": [4.23, 0.2, 7.14], "O12": [4.74, 4.0, 4.58], "O13": [1.36, 8.25, 5.72], "O14": [10.68, 7.02, 3.38], "O15": [9.12, 9.49, 0.29], "O16": [6.85, 5.17, 5.95], "O17": [9.93, 2.84, 2.06], "O18": [4.96, 5.86, 8.53], "O19": [7.55, 9.6, 9.31], "O20": [2.74, 5.62, 5.71], "O21": [7.05, 10.8, 6.62], "O22": [7.15, 7.21, 10.56], "O23": [6.08, 8.7, 4.34], "O24": [2.41, 1.27, 8.63], "O25": [8.53, 10.79, 3.04], "O26": [8.61, 3.41, 7.22], "O27": [5.68, 0.13, 3.44], "O28": [7.58, 5.42, 1.07], "O29": [0.25, 1.06, 4.26], "O30": [7.29, 3.99, 10.38], "O31": [9.87, 10.48, 9.27], "O32": [3.7, 9.11, 5.3], "O33": [3.99, 8.4, 8.26], "O34": [10.1, 6.32, 1.08], "O35": [4.88, 6.81, 5.82], "O36": [9.74, 4.17, 11.08], "O37": [2.22, 6.03, 0.09], "O38": [5.79, 3.35, 7.77], "O39": [5.4, 1.76, 5.48], "O40": [8.26, 4.4, 3.23], "O41": [3.13, 10.69, 11.05], "O42": [10.56, 3.95, 4.82], "O43": [4.65, 7.76, 10.76], "O44": [3.84, 3.52, 2.21], "O45": [0.65, 4.57, 8.17], "O46": [1.56, 3.14, 10.99], "O47": [7.77, 1.54, 8.84], "O48": [0.28, 0.12, 0.01], "O49": [0.97, 2.34, 6.91], "O50": [8.19, 2.13, 5.07], "O51": [9.76, 0.25, 6.69], "O52": [10.43, 7.45, 10.1], "O53": [6.68, 10.76, 0.66], "O54": [9.17, 5.47, 8.89], "O55": [4.88, 5.27, 11.4], "O56": [10.93, 6.08, 6.26], "O57": [7.51, 7.74, 2.2], "O58": [3.2, 4.48, 9.71], "O59": [2.13, 3.36, 4.54], "O60": [9.99, 8.19, 7.39], "O61": [2.49, 6.91, 3.2], "O62": [8.65, 6.5, 4.8], "O63": [4.62, 2.54, 10.69], "O64": [10.85, 9.64, 4.29], "O65": [10.77, 2.22, 9.39], "O66": [2.59, 9.57, 2.97], "O67": [6.43, 2.47, 2.07], "O68": [5.2, 10.3, 9.78], "O69": [3.85, 0.82, 1.68], "O70": [1.78, 10.8, 6.7], "O71": [5.13, 8.7, 1.71], "O72": [6.96, 8.06, 7.41], "Zr73": [1.81, 3.17, 8.94], "Zr74": [4.86, 4.76, 6.45], "Zr75": [8.81, 6.31, 2.68], "Zr76": [0.59, 2.77, 3.28], "Zr77": [10.78, 2.15, 0.3], "Zr78": [8.27, 11.0, 10.63], "Zr79": [2.06, 10.68, 1.35], "Zr80": [8.59, 9.63, 7.56], "Zr81": [4.85, 0.69, 11.36], "Zr82": [5.99, 8.37, 9.26], "Zr83": [1.09, 4.3, 6.12], "Zr84": [8.92, 3.3, 9.26], "Zr85": [1.01, 6.73, 1.73], "Zr86": [5.31, 10.55, 5.5], "Zr87": [2.97, 1.64, 6.38], "Zr88": [1.74, 10.13, 4.79], "Zr89": [10.83, 6.56, 8.28], "Zr90": [9.38, 0.24, 4.6], "Zr91": [4.16, 8.17, 3.35], "Zr92": [8.58, 4.17, 5.24], "Zr93": [4.9, 2.08, 3.3], "Zr94": [6.91, 7.29, 5.61], "Zr95": [7.09, 1.93, 6.89], "Zr96": [8.93, 6.11, 10.81], "Zr97": [6.99, 9.75, 2.47], "Zr98": [0.28, 0.51, 7.99], "Zr99": [10.95, 9.33, 10.79], "Zr100": [10.35, 7.87, 5.25], "Zr101": [8.01, 3.36, 1.32], "Zr102": [3.33, 10.3, 8.94], "Zr103": [2.94, 4.11, 0.49], "Zr104": [3.01, 7.53, 6.56], "Zr105": [3.26, 4.99, 3.58], "Zr106": [5.44, 4.09, 9.67], "Zr107": [3.37, 6.56, 9.74], "Al108": [5.81, 6.78, 0.9]}}, "gap_in_hse06_ev": 5.24, "gap_in_r2scan_ev": 4.07, "levels": [{"charges": "0/−1", "above_valence_edge_in_hse06_ev": 1.17, "below_conduction_edge_in_hse06_ev": 4.07, "above_valence_edge_in_r2scan_ev": 0.4, "notes_on_hse06": ["Here the spin changes on the atoms beside the Al, and hardly on the Al itself."]}], "vertical_levels": [{"from_charge": "0", "to_charge": "−1", "above_valence_edge_in_hse06_ev": 2.84, "below_conduction_edge_in_hse06_ev": 2.4}], "states_in_hse06": [{"charge": "0", "unpaired_electrons": 1, "carriers": "on or beside the defect", "lowest_of_the_charges_tried_at_fermi_levels": "below 1.17 eV", "formation_energy_in_r2scan_ev": 4.99, "bonds_of_the_added_Al": "O at 1.80, O at 1.84, O at 1.88, O at 1.93, O at 1.97 Å", "atoms_with_most_spin": [{"atom": "O1", "spin": 0.86, "from_the_added_atom_angstrom": 1.9, "bonds": "Al at 1.88, Zr at 2.26 Å"}], "other_minima": [{"uncorrected_energy_over_this_in_hse06_ev": 0.49, "unpaired_electrons": 1, "carriers": "some trapped elsewhere in the film"}], "unpaired_electrons_tried_in_either_method": [1], "starts": {"HSE06": 3, "r²SCAN": 10}, "largest_force_ev_per_angstrom": 0.014, "relaxed_positions_of_atoms_that_moved_over_0.15_angstrom": {"O1": [5.38, 6.75, 2.13], "O18": [4.88, 5.69, 8.45], "O27": [5.78, 0.27, 3.52], "O43": [4.76, 7.53, 10.76], "O53": [6.84, 10.8, 0.66], "O55": [4.92, 5.08, 11.35], "O57": [7.69, 7.89, 2.41], "O58": [3.24, 4.32, 9.77], "O61": [2.89, 6.8, 2.92], "O63": [4.86, 2.17, 10.55], "O68": [5.18, 10.14, 9.91], "O69": [3.77, 0.99, 1.73], "O71": [5.01, 9.41, 1.75], "Zr81": [4.9, 0.44, 11.56], "Zr91": [4.21, 8.38, 3.16], "Zr105": [3.11, 4.88, 3.68], "Zr106": [5.42, 3.83, 9.67], "Al108": [5.92, 6.33, 0.38]}}, {"charge": "−1", "unpaired_electrons": 0, "lowest_of_the_charges_tried_at_fermi_levels": "above 1.17 eV", "formation_energy_in_r2scan_ev": 5.4, "correction_included_in_hse06_ev": 0.27, "bonds_of_the_added_Al": "O at 1.79, O at 1.81, O at 1.90, O at 1.96, O at 2.04 Å", "unpaired_electrons_tried_in_either_method": [0], "starts": {"HSE06": 1, "r²SCAN": 8}, "largest_force_ev_per_angstrom": 0.011, "relaxed_positions_of_atoms_that_moved_over_0.15_angstrom": {"O1": [5.17, 6.72, 2.13], "O18": [4.87, 5.7, 8.44], "O25": [8.56, 10.95, 3.06], "O27": [5.8, 0.29, 3.53], "O43": [4.7, 7.56, 10.76], "O53": [6.86, 10.85, 0.66], "O55": [4.89, 5.08, 11.32], "O57": [7.85, 8.0, 2.47], "O58": [3.22, 4.31, 9.76], "O61": [2.67, 6.84, 3.05], "O63": [4.85, 2.18, 10.55], "O68": [5.19, 10.14, 9.9], "O69": [3.78, 0.99, 1.72], "O71": [5.07, 9.43, 1.71], "Zr81": [4.91, 0.43, 11.56], "Zr91": [4.3, 8.24, 3.05], "Zr105": [3.13, 4.92, 3.64], "Zr106": [5.41, 3.84, 9.66], "Al108": [5.81, 6.36, 0.5]}}]}